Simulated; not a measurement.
{"formula": "EuY2Te4", "space_group": "P2/m", "property": "plasma frequency and Fermi velocity", "method": {"name": "r²SCAN+rVV10", "program": "The DFT code and BoltzTraP2 26.3.1", "known_error": "In our tests on 28 metals, its plasma frequencies missed the measured ones by 13% in the median and were mostly too high, most of all in the magnets Fe and FeSn, at 1.7 and 2.6 times the measured."}, "notes": ["BoltzTraP2 interpolated the bands from 644 irreducible k-points. The sums over the Fermi surface are at 300 K, without spin–orbit coupling. The plasma frequency is Drude's, unscreened. All electrons are taken to have one mean free path λ, which isn't calculated. Correlations that make electrons heavier are left out.", "These are the figures of the magnetic order that is given, and can change much with that order.", "The remaining notes are on the crystal's structure and ground state.", "r²SCAN can make the volume of a compound of divalent Eu 5% too small."], "caution": "Some of these results are doubtful; see the notes after them.", "structure": {"cell": {"a": 7.529, "b": 4.408, "c": 7.816, "beta": 108.11}, "sites": [["Eu", "1a", 0, 0, 0], ["Y", "1f", 0, 0.5, 0.5], ["Y", "1g", 0.5, 0, 0.5], ["Te", "2m", 0.2471, 0, 0.7346], ["Te", "2n", 0.2621, 0.5, 0.2593]], "relaxed_in": "r²SCAN+rVV10", "starting_structure": "a calculated one, made by putting other elements into a structure from the Materials Project or the Crystallography Open Database and relaxing it with the learned potential PET-OMat"}, "values": {"plasma_frequency_eV": 0.51, "rms_fermi_velocity_1e5_m_per_s": 1.75, "resistivity_times_mean_free_path_1e-16_ohm_m2": 508, "lowest_plasma_frequency_eV": 0.21, "highest_plasma_frequency_eV": 0.62, "resistivity_times_mean_free_path_along_best_axis_1e-16_ohm_m2": 380, "resistivity_times_mean_free_path_along_worst_axis_1e-16_ohm_m2": null, "spin_polarisation_of_current_percent": 92}, "ground_state": {"method": "r²SCAN+rVV10", "program": "dft", "energy_above_hull_meV_per_atom": 10, "magnetic_order": "ferromagnetic", "kind_of_order_is_decided_in_this_method": false}, "notes_on_the_results": {"notes": ["The plasma frequency is 0.62 eV along [101], 0.60 along b and 0.21 at 4° from [10−1], with a root mean square of 0.51.", "The resistivity times λ is 380 × 10⁻¹⁶ Ω m² at 10° from [101], 402 along b and 1300 at 12° from [10−1], with a harmonic mean of 508. A product of over 999 isn't given as a value, since it is only rough, and the k-mesh's noise can make it far too low.", "The mean plasma frequency is 0.50 eV for the majority spin and 0.10 eV for the minority spin, which add in squares. In these sums the two spins have 0.11 and 0.00 states per eV and atom. With one relaxation time, the current's spin polarisation is 92%, in favour of the majority spin.", "r²SCAN+rVV10 puts europium's filled 4f states too high, so the real crystal may be a semiconductor, with no Fermi surface.", "In this method it has few carriers, whose number rests on a slight overlap of the bands, so these figures are only rough.", "The remaining notes are on the crystal's structure and ground state.", "Another structure of this formula, one built by analogy with a form of BaY₂Te₄, in space group Pnma, lies 6 meV per atom below the crystal.", "The magnetic order is undecided, since the lowest states are too close to rank with confidence.", "r²SCAN puts europium's filled 4f states too high, which often closes a gap, and then makes its magnetic order unreliable. In that functional the crystal's electrons nearly fill whole bands, so the real one may well be a semiconductor.", "Spin–orbit coupling takes the ground state's density of states at the Fermi level from 0.16 to 0.61 per eV per atom. So large a change may come from a sharp peak, and is then unreliable.", "r²SCAN+rVV10 can choose the wrong magnetic order in a metal."]}, "run_times": {"this_property": ["r²SCAN+rVV10 single point with band energies, 5 runs (7 atoms, 384 k-points, spin-polarised): from 23 s (bands at 320 k-points) to 63 s (bands at 644 k-points) on 16 vCPUs, summing to 3.4 min.", "BoltzTraP2, band interpolation and Boltzmann transport, 3 runs (7 atoms, 11 bands): from 4 s (91 irreducible k-points) to 4 s (644 irreducible k-points) on 4 vCPUs (AMD EPYC), summing to 12 s.", "Together these used 56 vCPU-minutes."]}}